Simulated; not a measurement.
{"series": "H between the atoms in MgO, at each charge, as a scatterer of heat", "what_changes": "the charge", "about": "These values are gathered from the members' own records, and the series may have further members that aren't given here. A pair of members is compared in the methods that have both. The methods disagree on it if two put it in opposite orders, each by more than any stated margin, and it's otherwise too close to tell if one is within that margin. Signs are counted likewise. A percentage is null where the mean size is within the margin. Agreement between methods doesn't show that they're right.", "quantities": [{"quantity": "the thermal resistivity that 1e20 defects per cm³ add at 300 K, in m K/kW", "methods_and_checks": ["Each value is from VASP's force constants in that method, our T-matrix for one defect, and phono3py's Boltzmann equation, with our own sum over the three lowest branches. HSE06 and PBEsol take part of their force constants from r²SCAN, so the three aren't independent. Scattering by free carriers is left out, and for dopants that give them the measured added resistivity is typically four times r²SCAN's. For other impurities r²SCAN's is typically off by a factor of 1.6, either way. Both missed our pass mark of 1.5. Defects nearly always lower the conductivity, so the tally of signs says little here."], "members": [{"member": "a charge of +1", "r²SCAN": 5.4, "HSE06": 5.26, "PBEsol": 5.79}, {"member": "a charge of −1", "r²SCAN": 7.04, "HSE06": 6.98, "PBEsol": 7.02}], "agreement": {"all methods": {"on_each_member's_sign": {"agree": 2, "disagree": 0}, "on_each_pair's_order": {"agree": 1, "disagree": 0}}, "HSE06 against r²SCAN": {"on_each_member's_sign": {"agree": 2, "disagree": 0}, "on_each_pair's_order": {"agree": 1, "disagree": 0}, "mean_difference": -0.1, "mean_absolute_difference_as_percent_of_the_mean_size": 1.6, "mean_absolute_difference_in_changes_between_members_as_percent_of_their_mean_size": 4.9}, "PBEsol against r²SCAN": {"on_each_member's_sign": {"agree": 2, "disagree": 0}, "on_each_pair's_order": {"agree": 1, "disagree": 0}, "mean_difference": 0.185, "mean_absolute_difference_as_percent_of_the_mean_size": 3.3, "mean_absolute_difference_in_changes_between_members_as_percent_of_their_mean_size": 25.0}}}, {"quantity": "the fall in the conductivity, as a mean over directions, at 300 K with 1e20 defects per cm³, in per cent", "methods_and_checks": ["Each value is from VASP's force constants in that method, our T-matrix for one defect, and phono3py's Boltzmann equation, with our own sum over the three lowest branches. HSE06 and PBEsol take part of their force constants from r²SCAN, so the three aren't independent. Scattering by free carriers is left out, and for dopants that give them the measured added resistivity is typically four times r²SCAN's. For other impurities r²SCAN's is typically off by a factor of 1.6, either way. Both missed our pass mark of 1.5. Defects nearly always lower the conductivity, so the tally of signs says little here."], "members": [{"member": "a charge of +1", "r²SCAN": 21.4, "HSE06": 21.2, "PBEsol": 22.6}, {"member": "a charge of −1", "r²SCAN": 26.2, "HSE06": 26.3, "PBEsol": 26.2}], "agreement": {"margin": 1.0, "all methods": {"on_each_member's_sign": {"agree": 2, "disagree": 0}, "on_each_pair's_order": {"agree": 1, "disagree": 0}}, "HSE06 against r²SCAN": {"on_each_member's_sign": {"agree": 2, "disagree": 0}, "on_each_pair's_order": {"agree": 1, "disagree": 0}, "mean_difference": -0.05, "mean_absolute_difference_as_percent_of_the_mean_size": 0.6, "mean_absolute_difference_in_changes_between_members_as_percent_of_their_mean_size": 6.3}, "PBEsol against r²SCAN": {"on_each_member's_sign": {"agree": 2, "disagree": 0}, "on_each_pair's_order": {"agree": 1, "disagree": 0}, "mean_difference": 0.6, "mean_absolute_difference_as_percent_of_the_mean_size": 2.5, "mean_absolute_difference_in_changes_between_members_as_percent_of_their_mean_size": 25.0}}}]}